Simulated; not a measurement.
{"formula": "V2Pd8Sn", "space_group": "C2/m", "property": "electric field gradients and quadrupole couplings", "method": {"name": "r²SCAN", "program": "our DFT code", "known_error": "In our tests on 74 crystals, none a known magnet or with a U, 83 quadrupole couplings lay typically 10% from the measured ones, but small ones can be far off, and in four salts with nearly degenerate d orbitals Fe's Mössbauer splittings were mostly 1.6 to 3 times too large."}, "notes": ["The gradients are for atoms at rest. Vzz is the tensor's principal value of largest size. A coupling is the size of eQVzz/h, for the isotope's tabulated quadrupole moment Q (Stone, IAEA, INDC(NDS)-0833, 2021). A site's number counts its element's sites in the structure's order.", "Spin–orbit coupling is left out, which can move the gradients at and beside Sn. In our tests it moved some heavy elements' by next to nothing, and Bi's in Bi₂Se₃ by over half.", "The gradients are those of the magnetic state, whose order, uneven filling of the orbitals or slight distortion can give a site a gradient or an asymmetry that the structure's symmetry forbids. Where it makes a site's atoms differ, the largest is given. An NQR line leaves out the hyperfine field of that order, which would split it.", "The remaining notes are on the crystal's structure and ground state.", "A non-collinear magnetic order, of which none was calculated, may be lower.", "r²SCAN can give a metal moments that are too large, or that the real one lacks, and can choose the wrong order."], "caution": "Some of these results are doubtful; see the notes after them.", "structure": {"cell": {"a": 14.097, "b": 3.968, "c": 6.161, "beta": 104.42}, "sites": [["V", "4i", 0.2751, 0, 0.3551], ["Pd", "4i", 0.0979, 0, 0.4632], ["Pd", "4i", 0.182, 0, 0.9176], ["Pd", "4i", 0.3525, 0, 0.7948], ["Pd", "4i", 0.4541, 0, 0.2696], ["Sn", "2a", 0, 0, 0]], "relaxed_in": "r²SCAN", "starting_structure": "a calculated one from the Alexandria database"}, "values": {"sites": {"V": {"Vzz_1e21_V_per_m2": 1.68, "asymmetry": 0.6, "Vzz_axis": "along its bonds to Pd and V", "isotope": "51V", "quadrupole_coupling_size_MHz": 2.11, "highest_NQR_line_MHz": 0.435}, "Pd1": {"Vzz_1e21_V_per_m2": 3.32, "asymmetry": 0.04, "isotope": "105Pd", "quadrupole_coupling_size_MHz": 52.9, "highest_NQR_line_MHz": 15.9}, "Pd2": {"Vzz_1e21_V_per_m2": 2.74, "asymmetry": 0.27, "isotope": "105Pd", "quadrupole_coupling_size_MHz": 43.8, "highest_NQR_line_MHz": 13.0}, "Pd3": {"Vzz_1e21_V_per_m2": -6.39, "asymmetry": 0.57, "isotope": "105Pd", "quadrupole_coupling_size_MHz": 102, "highest_NQR_line_MHz": 29.0}, "Pd4": {"Vzz_1e21_V_per_m2": 4.93, "asymmetry": 0.71, "isotope": "105Pd", "quadrupole_coupling_size_MHz": 78.7, "highest_NQR_line_MHz": 21.8}, "Sn": {"Vzz_1e21_V_per_m2": -7.44, "asymmetry": 0.27}}}, "ground_state": {"method": "r²SCAN", "program": "our DFT code", "energy_above_hull_meV_per_atom": 41, "magnetic_order": "antiferromagnetic"}, "notes_on_the_results": {"notes": ["By Löwdin's projections, V's d orbitals hold 3.70 electrons, and dxy + dx²−y² − (dxz + dyz)/2 − dz² is +0.08, with z along the axis of Vzz. These counts move charge from anions to cations, so they compare only between sites with like neighbours, and to about 0.03 electron. A positive imbalance makes Vzz more positive, but uneven p orbitals, which aren't counted, often outweigh it.", "The gradient at Pd1, Pd2, Pd3 and Pd4 is what is left of large parts that cancel. In our repeats of gradients over 0.3 × 10²¹ V/m² that passed our other checks, our DFT code's and VASP's sizes differed by over a quarter at 3 of 36 sites of Pd and 12 of 55 of Pt.", "At Pd1, Pd2, Pd3, Pd4 and Sn, a coarser mesh of k-points may change the gradient by up to a quarter, or by 0.04 × 10²¹ V/m² where it is small."]}, "run_times": {"this_property": ["Our DFT code, r²SCAN single point with electric field gradients (22 atoms, 648 k-points, spin-polarised): 3.2 min on 32 vCPUs (AMD EPYC).", "Our DFT code, r²SCAN single point with electric field gradients (22 atoms, 288 k-points, spin-polarised): 3.3 min on 16 vCPUs (Intel Xeon).", "Our DFT code, r²SCAN single point (22 atoms, 320 k-points, spin-polarised): 4.3 min on 16 vCPUs (AMD EPYC).", "Together these used 3.8 vCPU-hours."]}}